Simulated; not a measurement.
{"material": "amorphous Si₇₁Al₁₉La₁₀ oxynitride with 36% N", "family": "silicate glasses and oxynitrides", "design": {"base": "Si", "second": "Al", "second_percent": 19, "third": "La", "third_percent": 10, "fourth": null, "fourth_percent": 0, "nitrogen": 36}, "nominal_atomic_percent": {"Al": 7.39, "La": 3.89, "N": 22.0, "O": 39.12, "Si": 27.6}, "method": "One cell of this glass, which learned potentials quenched from the melt and DFT then relaxed. One cell's values scatter about the glass's. Springs kept the hot anions from pairing. So fast a quench leaves more disorder than a real glass has, and the composition may really crystallise or unmix. VASP then calculated the cells in r²SCAN+rVV10 at one k-point, without spin. A cell counts as relaxed if no force is over 0.15 eV/Å. A learned potential proposes how the ions follow a strain or a field, and directions in which it slides are pinned. That can leave one cell's modulus a fifth too high. The moduli are Voigt's averages, an upper bound. Neighbours are counted within 1.32 times the cation's usual distance to its three nearest anions, and their means are over the cations. The mean bond length averages each kind of bond's median. The formation energy is from the elements' crystals and molecules, whose runs had their own cutoff and k-meshes, with no correction. The electrons' responses are plain r²SCAN's. The spectrum is of independent electrons on a finer mesh, with the empty bands raised by HSE06's shift. Tauc's line is fitted where α is 30,000 to 200,000 per cm, and no gap is given where it ends well below the cells' lowest transitions. The index is at 633 nm, from ε∞ in a finite field, with that spectrum's dispersion.", "check_against_measurements": {"summary": "Against measurements on dense films and bulk glasses of oxides and oxynitrides, this method's mean error, and its root-mean-square error in a change, were: density 1% low and 5% (45 cases); Young's modulus 18% low and 21% (29 cases); index 1% high and 3% (34 cases); dielectric constant κ 3% low and 37% (76 cases); Tauc gap 13% low and 23% (31 cases, and 1 with no value). Over amorphous materials of all sorts, they were 1% high and 2% for 50 bond lengths, and 1% high and 13% for 53 coordination numbers. No formation energy or thermal conductivity was compared.", "properties": {"density": {"bar": "met", "least_change_taken_as_resolved": "12%"}, "Young's modulus": {"bar": "missed, with an error in a change of 21% (23% among films), against a bar of 11% and 64% for predicting no change", "least_change_taken_as_resolved": "26%"}, "refractive index": {"bar": "missed, with an error in a change of 4.1% among films, against a bar of 3.5% and 19% for predicting no change", "least_change_taken_as_resolved": "7%"}, "dielectric constant κ": {"bar": "missed, with an error in a change of 37% (45% among films), against a bar of 15% and 90% for predicting no change", "least_change_taken_as_resolved": "45%"}, "Tauc gap": {"bar": "missed, with an error in a change of 23%, against a bar of 9% and 39% for predicting no change", "least_change_taken_as_resolved": "26%"}, "mean bond length": {"bar": "missed, with an error in a change of 2.7% among films, against a bar of 2% and 22% for predicting no change", "least_change_taken_as_resolved": "4%"}, "mean coordination number": {"bar": "missed, with an error in a change of 13% (15% among films), against a bar of 10% and 69% for predicting no change", "least_change_taken_as_resolved": "17%"}}}, "atoms_in_the_cell": {"Al": 7, "La": 4, "N": 23, "O": 40, "Si": 29}, "density_g_per_cm3": 3.283, "youngs_modulus_gpa": 141.771, "mean_coordination": 4.35, "mean_bond_length_angstrom": 1.853, "formation_energy_ev_per_atom": -2.34, "bulk_modulus_gpa": 100.312, "shear_modulus_gpa": 56.06, "failures": [], "structure_from_the_learned_potential": {"cubic_cell_side_angstrom": 10.873, "positions_angstrom": {"Al": [[8.942, 10.821, 10.691], [7.776, 2.248, 3.284], [6.702, 8.061, 10.231], [3.25, 4.263, 4.096], [1.299, 3.508, 6.298], [10.472, 8.354, 9.313], [10.616, 4.717, 8.767]], "La": [[5.843, 0.919, 0.882], [0.269, 0.864, 4.328], [6.506, 8.966, 5.539], [3.183, 9.641, 9.187]], "N": [[1.946, 10.083, 5.915], [0.544, 5.411, 1.325], [8.864, 5.124, 8.032], [7.882, 9.12, 3.531], [7.063, 4.469, 5.751], [9.751, 5.651, 4.943], [7.124, 6.46, 3.638], [6.821, 7.918, 1.21], [1.82, 10.609, 0.995], [4.761, 7.908, 10.473], [0.872, 7.883, 1.108], [9.203, 0.906, 9.108], [0.446, 6.529, 9.42], [10.425, 9.983, 2.566], [0.952, 8.83, 8.135], [4.12, 0.248, 5.152], [3.592, 1.015, 10.52], [10.262, 0.09, 6.549], [7.239, 6.735, 9.159], [4.55, 3.006, 4.673], [8.562, 3.829, 3.736], [3.463, 0.576, 7.883], [6.701, 3.916, 8.441]], "O": [[4.282, 8.413, 5.115], [2.763, 6.121, 10.85], [9.332, 7.086, 2.204], [5.813, 0.914, 9.12], [4.771, 5.42, 4.366], [7.564, 10.785, 7.259], [2.008, 1.914, 5.924], [10.626, 3.043, 5.468], [9.984, 1.236, 0.564], [8.509, 2.359, 6.943], [4.477, 9.613, 1.596], [2.003, 4.581, 5.164], [1.595, 2.651, 0.973], [0.741, 6.96, 3.746], [5.514, 3.016, 0.088], [2.556, 9.651, 3.39], [5.49, 9.361, 7.959], [7.988, 10.648, 1.317], [4.788, 5.383, 9.411], [4.654, 4.716, 6.84], [8.842, 0.889, 3.621], [4.047, 3.026, 8.604], [1.017, 6.56, 6.568], [2.79, 4.324, 2.466], [1.012, 1.364, 9.695], [3.009, 7.133, 8.474], [10.152, 3.477, 9.873], [10.231, 9.486, 10.667], [7.604, 7.156, 6.373], [0.313, 3.481, 3.093], [7.293, 9.757, 9.817], [10.581, 8.448, 5.631], [6.245, 1.289, 3.559], [4.602, 7.07, 2.418], [9.233, 8.091, 8.181], [7.422, 2.602, 1.609], [5.842, 4.735, 2.025], [3.83, 1.009, 2.627], [7.63, 4.742, 0.056], [1.034, 4.142, 7.847]], "Si": [[0.397, 9.598, 6.629], [10.156, 4.023, 4.273], [6.534, 10.442, 8.491], [1.99, 1.309, 0.124], [1.2, 6.467, 0.152], [5.123, 8.103, 1.284], [10.322, 1.886, 9.995], [7.854, 3.825, 7.169], [0.066, 6.84, 2.264], [6.599, 3.82, 0.916], [3.885, 6.61, 9.811], [2.902, 0.655, 6.353], [5.384, 4.269, 5.47], [8.779, 10.327, 2.75], [8.246, 6.891, 7.797], [4.22, 1.508, 9.033], [8.066, 5.277, 4.539], [5.605, 5.95, 3.034], [7.553, 5.097, 9.367], [1.334, 3.972, 1.899], [0.063, 6.899, 5.244], [3.135, 10.441, 2.114], [5.041, 4.23, 8.331], [4.71, 1.433, 4.078], [9.004, 0.818, 7.439], [1.415, 7.142, 8.015], [3.267, 9.595, 4.879], [7.853, 7.709, 2.608], [0.389, 9.559, 1.212]]}}, "structure_relaxed_by_dft": {"cubic_cell_side_angstrom": 10.844, "positions_angstrom": {"Al": [[8.916, 10.792, 10.658], [7.773, 2.243, 3.247], [6.679, 8.066, 10.198], [3.232, 4.272, 4.085], [1.287, 3.479, 6.264], [10.441, 8.314, 9.306], [10.583, 4.699, 8.747]], "La": [[5.828, 0.912, 0.894], [0.286, 0.833, 4.296], [6.455, 8.911, 5.532], [3.154, 9.621, 9.087]], "N": [[1.962, 10.051, 5.937], [0.536, 5.386, 1.33], [8.836, 5.12, 8.013], [7.834, 9.107, 3.535], [7.036, 4.463, 5.74], [9.74, 5.624, 4.929], [7.097, 6.449, 3.634], [6.793, 7.899, 1.208], [1.801, 10.582, 0.988], [4.728, 7.923, 10.448], [0.873, 7.861, 1.099], [9.174, 0.925, 9.088], [0.443, 6.494, 9.391], [10.391, 9.945, 2.575], [0.948, 8.784, 8.121], [4.124, 0.224, 5.114], [3.59, 0.975, 10.489], [10.254, 0.102, 6.541], [7.22, 6.735, 9.133], [4.515, 2.996, 4.68], [8.538, 3.824, 3.714], [3.508, 0.606, 7.846], [6.679, 3.896, 8.426]], "O": [[4.236, 8.35, 5.088], [2.754, 6.095, 10.818], [9.306, 7.081, 2.212], [5.82, 0.943, 9.099], [4.741, 5.408, 4.366], [7.547, 10.769, 7.226], [2.031, 1.913, 5.881], [10.593, 3.0, 5.447], [9.995, 1.213, 0.567], [8.488, 2.361, 6.916], [4.464, 9.591, 1.642], [1.944, 4.57, 5.117], [1.599, 2.645, 0.929], [0.765, 6.939, 3.729], [5.485, 3.015, 0.09], [2.501, 9.652, 3.386], [5.493, 9.334, 7.952], [7.969, 10.632, 1.319], [4.806, 5.397, 9.405], [4.627, 4.705, 6.84], [8.83, 0.891, 3.624], [4.002, 3.049, 8.637], [1.041, 6.54, 6.543], [2.786, 4.295, 2.449], [1.02, 1.345, 9.63], [3.008, 7.096, 8.444], [10.153, 3.477, 9.88], [10.192, 9.452, 10.647], [7.604, 7.133, 6.34], [0.315, 3.413, 3.074], [7.291, 9.764, 9.803], [10.573, 8.424, 5.609], [6.221, 1.316, 3.51], [4.566, 7.03, 2.397], [9.207, 8.094, 8.163], [7.433, 2.584, 1.568], [5.835, 4.689, 2.06], [3.79, 1.023, 2.619], [7.603, 4.752, 0.065], [1.019, 4.114, 7.813]], "Si": [[0.397, 9.57, 6.624], [10.13, 3.993, 4.254], [6.531, 10.437, 8.471], [1.987, 1.292, 0.1], [1.19, 6.435, 0.156], [5.101, 8.085, 1.287], [10.305, 1.882, 9.971], [7.831, 3.822, 7.151], [0.068, 6.823, 2.261], [6.585, 3.807, 0.918], [3.879, 6.609, 9.794], [2.926, 0.66, 6.327], [5.361, 4.255, 5.469], [8.747, 10.299, 2.756], [8.23, 6.882, 7.775], [4.223, 1.525, 9.029], [8.049, 5.267, 4.528], [5.583, 5.932, 3.037], [7.519, 5.094, 9.343], [1.326, 3.941, 1.883], [0.082, 6.869, 5.222], [3.108, 10.423, 2.105], [5.023, 4.224, 8.335], [4.692, 1.438, 4.054], [8.99, 0.829, 7.417], [1.411, 7.102, 7.998], [3.238, 9.552, 4.86], [7.819, 7.696, 2.608], [0.378, 9.534, 1.212]]}}, "run_times": ["melt and quench on the learned potential PET-MAD-S 1.6 (with VASP's single points, to correct its pressure), 6 runs (98 to 103 atoms): 6,303 to 10,923 s each on 4 vCPUs (AMD EPYC).", "r²SCAN+rVV10 relaxation in VASP, 6 runs (98 to 103 atoms): 211 to 683 s each on 16 vCPUs (AMD EPYC, Intel Xeon).", "r²SCAN response to a field in VASP, 4 runs (98 to 103 atoms): 906 to 1,676 s each on 16 vCPUs (AMD EPYC, Intel Xeon).", "r²SCAN+rVV10 force constants in VASP, 4 runs (98 to 103 atoms): 404 to 1,008 s each on 16 vCPUs (AMD EPYC, Intel Xeon).", "r²SCAN+rVV10 elastic constants in VASP, 6 runs (98 to 103 atoms): 736 to 1,356 s each on 16 vCPUs (AMD EPYC, Intel Xeon).", "HSE06 levels in VASP, 4 runs (98 to 103 atoms): 145 to 306 s each on 16 vCPUs (AMD EPYC).", "r²SCAN optical spectrum in VASP, 4 runs (98 to 103 atoms): 530 to 855 s each on 16 vCPUs (AMD EPYC, Intel Xeon)."]}